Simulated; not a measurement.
{"kind": "a ferroelectric domain wall's energy and its barrier to moving", "material": "ZrO₂", "phase": "the polar orthorhombic phase (Pca2₁), with its long axis a, its polar and spacer layers of oxygen stacked along b, and its polar axis c. Its non-polar parent is taken as the cubic fluorite", "condition": "on its own relaxed lattice", "wall": "180° wall on (110), with the tetragonal pattern kept and the polar layers in register", "domains": "B is A under the operation (−a,b,−c) about a cation's site of the cubic fluorite. The tetragonal pattern is the oxygen columns' alternating shift along a.", "route": "As the wall moves, each oxygen stays within its own tetrahedron of cations.", "method": "Plane-wave PAW DFT at 0 K, with no applied field and no zero-point energy, in our DFT code, whose builds are named with the runs below. The main method is r²SCAN+rVV10, on whose forces the structures were relaxed. The periodic cell has 180 sites and two walls, and is 55 Å long. Its first two vectors are the single domain's, and its third was free. The two domains were joined at a plane and relaxed, from 1 start. The learned potential PET-MAD then relaxed 15 shaken or shifted copies of one wall, and found no other low form that passed our tests. The step is a climbing elastic band of 7 images, on which one wall moves by 3.65 Å to its next like place, everywhere at once. PET-MAD relaxed 4 starting paths, and DFT 1 of them, with steps that the potential proposed. For those starts and steps, a rough term for long-range electric fields was added to the potential. All that was done again in r²SCAN and PBEsol, each from its own relaxed crystal. The values in LDA and HSE06 are single points on the main method's structures, stretched to each one's own lattice, which tend to agree better than separate relaxations would. Our DFT code's energies are on a 4×3×1 k-mesh through Γ, where the relaxations had it shifted, at a cutoff of 540 eV (510 in HSE06). Its search for lower electronic states was on for each of those points, which were closed shells, without spin. A real wall moves far more easily, by small nuclei and with the help of heat.", "numerical_checks": "In a few early wurtzites and PbTiO₃, VASP's wall energies and barriers on the same structures lay within 3% of these. In 19 walls a search three times as wide changed no energy by over 0.1%, and lowered no barrier by over 3.4 mJ/m² (7%). In short cells of 17 wurtzites and PbTiO₃ the RPA's wall energies lay 3 to 14% over r²SCAN's, and its barriers within 9%. In AgI, CuI and CuBr its energies were 25 to 290% higher, and its barriers up to 41%. In nine fluorites its energies lay within 3%, but for the Pbca wall's, which were about 10 mJ/m² (35 to 71%) lower, and its barriers were up to 54% higher. In longer cells GaN's values moved by under 1%, and the energy and barrier of PbTiO₃'s 90° wall by 1.5 and 11%.", "series": ["Domain walls in ZrO₂, on its own relaxed lattice, changing the wall", "The 180° wall on (110), with the tetragonal pattern kept and the polar layers in register, moving so that each oxygen stays within its own tetrahedron of cations, in crystals of the fluorite family on their own lattices, changing the crystal"], "lab_check": "No measured wall energy, barrier or binding energy was found for HfO₂ or ZrO₂, so these values are unchecked. Of the first twelve 180° walls calculated in Hf₀.₅Zr₀.₅O₂, the main method's lowest is the one that is locally Pbca, which is the one that has been imaged (PMC8814215). That is a weak test, since earlier calculations agree. A preprint's line scans find more La at two of HfO₂'s walls than in the domains (arXiv:2603.15041), and our mark, set beforehand, was that La paired with a vacancy binds by over 0.05 eV at more than half of the walls. It does so at four of the six that were calculated, one of them by only 0.07 eV, and the other two give no binding, since the vacancy hops. That too is weak, as it tests only a sign, and our rule for telling a hop was settled after those runs.", "wall_energy_mJ_per_m2": {"r²SCAN+rVV10": 286.0, "r²SCAN": 265.9, "PBEsol": 270.2, "LDA": 286.4, "HSE06": 256.0}, "barrier_to_one_step_mJ_per_m2": {"r²SCAN+rVV10": 36.2, "r²SCAN": 34.8, "PBEsol": 39.8, "LDA": 39.3, "HSE06": 37.6}, "agreement": "The methods agree on the sign of the wall's energy, and span 11% of the largest value. The methods agree on the sign of the barrier, and span 13% of the largest value.", "frame": "The wall lies in the xy plane, with the domain A above it and B below, and a step moves it upwards, so that B grows. From the non-polar parent, A's cations are shifted against its anions towards +x, and B's towards −x, and at a 90° wall both towards +z as well. A row is a line of atoms along x.", "in_r²SCAN+rVV10": {"single_domain": {"lattice_Å": {"a": 5.271, "b": 5.06, "c": 5.083}, "change_of_polarisation_as_the_wall_passes_by_Berry_phases_µC_per_cm2": 107.4}, "expansion_across_the_wall_pm": 2, "offset_of_A's_cation_lattice_from_B's_along_x_and_y_pm": [12, -9], "rows_across_the_wall": {"columns": "element, height above the wall (Å), shift along x (Å) from the middle of its four cations in the cubic parent", "rows": ["O -7.3 0.548", "O -7.3 0.015", "O -5.5 0.012", "O -5.5 0.528", "O -3.7 0.435", "O -3.7 0.001", "O -1.8 0.017", "O -1.8 0.423", "O 0.0 0.002", "O 0.0 0.001", "O 1.8 -0.017", "O 1.8 -0.421", "O 3.6 -0.434", "O 3.6 -0.001", "O 5.5 -0.013", "O 5.5 -0.526", "O 7.3 -0.547", "O 7.3 -0.015"]}, "bonds_and_charges": {"about": "An ion's neighbours are the counter-ions within 1.27 times the mean of its three shortest bonds.", "in_a_domain": {"Zr": {"ions_by_number_of_neighbours": {"7": 4}, "shortest_mean_longest_bond_Å": [2.035, 2.16, 2.254], "least_and_most_Bader_charge": [2.69, 2.69]}, "O": {"least_and_most_Bader_charge": [-1.35, -1.34]}}, "within_2.9_Å_of_the_wall": {"Zr": {"ions_by_number_of_neighbours": {"7": 4, "8": 2}, "shortest_mean_longest_bond_Å": [2.02, 2.188, 2.441], "least_and_most_Bader_charge": [2.68, 2.7]}, "O": {"least_and_most_Bader_charge": [-1.38, -1.32]}}, "the_same_at_the_top_of_the_step": {"Zr": {"ions_by_number_of_neighbours": {"7": 2, "8": 4}, "shortest_mean_longest_bond_Å": [2.035, 2.224, 2.632], "least_and_most_Bader_charge": [2.69, 2.7]}, "O": {"least_and_most_Bader_charge": [-1.36, -1.33]}}}, "step": {"wall's_area_in_the_cell_Å2": 37.1, "images'_energies_meV": [0, 19, 61, 84, 83, 66, 37, 12, 0], "share_of_the_step's_dipole_by_formal_charges": [0.0, 0.11, 0.27, 0.49, 0.57, 0.67, 0.79, 0.89, 1.0], "furthest_move": "O, by 0.91 Å"}}, "in_r²SCAN": {"lattice_Å": {"a": 5.286, "b": 5.072, "c": 5.097}, "change_of_polarisation_as_the_wall_passes_by_Berry_phases_µC_per_cm2": 103.1}, "in_PBEsol": {"lattice_Å": {"a": 5.256, "b": 5.05, "c": 5.07}, "change_of_polarisation_as_the_wall_passes_by_Berry_phases_µC_per_cm2": 108.8}, "band_edges": {"about": "On the k-mesh, with the potentials lined up in the middles of the domains.", "r²SCAN+rVV10": {"gap_of_a_single_domain_eV": 4.44, "gap_of_the_cell_with_walls_eV": 4.451, "shifts_of_its_valence_and_conduction_edges_eV": [0.01, 0.02]}, "HSE06": {"gap_of_a_single_domain_eV": 5.567, "gap_of_the_cell_with_walls_eV": 5.578, "shifts_of_its_valence_and_conduction_edges_eV": [0.01, 0.02]}}, "structure_in_r²SCAN+rVV10": {"about": "The atoms within 5.5 Å of the plane where the domains were joined, in Å.", "cell": [[5.083, 0.0, 0.0], [0.0, 7.307, 0.0], [0.0, -1.599, 54.793]], "atoms": ["Zr 2.476 1.714 -5.318", "Zr 2.461 5.467 -5.437", "O 1.720 3.671 -4.827", "Zr -0.049 3.384 -3.659", "Zr -0.066 7.152 -3.815", "O 1.665 5.974 -3.507", "O 4.198 5.159 -4.215", "O 1.208 1.504 -3.636", "O 3.746 1.716 -3.415", "Zr 2.556 5.500 -1.739", "Zr 2.459 1.932 -1.772", "O 1.229 3.566 -1.983", "O 3.790 3.771 -1.772", "O 1.657 7.442 -1.317", "O 4.234 6.758 -2.008", "Zr 0.059 -0.039 -0.015", "Zr -0.076 3.686 0.016", "O 1.225 2.088 0.247", "O 3.843 1.561 -0.248", "O 1.260 5.305 -0.147", "O 3.806 5.649 0.148", "Zr 2.606 1.716 1.774", "Zr 2.509 5.455 1.740", "O 1.275 -0.124 1.773", "O 3.836 0.083 1.983", "O 0.833 4.195 2.009", "O 3.410 3.513 1.319", "Zr 0.048 3.803 3.816", "Zr 0.031 0.263 3.660", "O 0.868 5.795 4.216", "O 3.401 4.981 3.508", "O 1.318 1.931 3.416", "O 3.857 2.143 3.638", "Zr 2.603 5.488 5.438", "Zr 2.588 1.932 5.320", "O 3.346 -0.024 4.828"]}, "run_times": ["r²SCAN+rVV10 relaxation of the unit cell in our DFT code, with starts or steps proposed by the learned potential PET-MAD, and its Berry phases (12 atoms): 42 s on 8 vCPUs (AMD EPYC).", "r²SCAN+rVV10 relaxations and elastic bands of a clean wall in our DFT code, with starts or steps proposed by the learned potential PET-MAD and a rough term for long-range fields (180 atoms): 4,010 s on 16 vCPUs (AMD EPYC).", "r²SCAN+rVV10 single points in our DFT code, with a search for lower electronic states (180 atoms): 1,041 s on 16 vCPUs (AMD EPYC).", "LDA relaxation of the unit cell in our DFT code, with starts or steps proposed by the learned potential PET-MAD, and its Berry phases (12 atoms): 42 s on 8 vCPUs (AMD EPYC).", "LDA single points in our DFT code, with a search for lower electronic states (180 atoms): 241 s on 16 vCPUs (AMD EPYC).", "HSE06 relaxation of the unit cell in our DFT code, with starts or steps proposed by the learned potential PET-MAD (12 atoms): 51 s on 8 vCPUs (AMD EPYC).", "HSE06 single points in our DFT code, with a search for lower electronic states (180 atoms): 144 s on one H200.", "r²SCAN relaxation of the unit cell in our DFT code, with starts or steps proposed by the learned potential PET-MAD, and its Berry phases (12 atoms): 49 s on 8 vCPUs (AMD EPYC).", "r²SCAN relaxations and elastic bands of a clean wall in our DFT code, with starts or steps proposed by the learned potential PET-MAD and a rough term for long-range fields (180 atoms): 3,928 s on 16 vCPUs (AMD EPYC).", "r²SCAN single points in our DFT code, with a search for lower electronic states (180 atoms): 1,154 s on 16 vCPUs (Intel Xeon).", "PBEsol relaxation of the unit cell in our DFT code, with starts or steps proposed by the learned potential PET-MAD, and its Berry phases (12 atoms): 51 s on 8 vCPUs (AMD EPYC).", "PBEsol relaxations and elastic bands of a clean wall in our DFT code, with starts or steps proposed by the learned potential PET-MAD and a rough term for long-range fields (180 atoms): 5,575 s on 16 vCPUs (Intel Xeon).", "PBEsol elastic band in our DFT code, repeated with more images, with starts or steps proposed by the learned potential PET-MAD, 2 runs (180 atoms): 2,259 to 2,590 s each on 16 vCPUs (AMD EPYC).", "PBEsol single points in our DFT code, with a search for lower electronic states (180 atoms): 353 s on 16 vCPUs (AMD EPYC)."]}